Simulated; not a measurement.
{"formula": "NbPd12Cu3", "space_group": "P4/mmm", "property": "relaxed structure and formation energy", "method": {"name": "r²SCAN", "program": "dft", "known_error": "On alloys and other crystals with few anions or none in our tests, it missed measured formation enthalpies by 0.05 eV per atom and volumes by 1.5% on average. Its competing phases and elements may have used any of our builds. Put on one zero, their energies agreed within 0.13 meV per atom in nine of ten, but about one magnetic run in fifty ended in another state."}, "notes": ["A learned potential took the relaxation's first steps, and DFT finished it. No distortion of lower symmetry was looked for, except any that an order of spins or orbitals brings, so the crystal may be unstable against one.", "The hull is built from a list of measured and predicted phases of these elements, in the same method. Most of those were relaxed by a learned potential and then loosely by DFT, which in a few left the potential's cell as it was.", "In our tests the cohesive energies of 22 transition metals missed by 0.4 eV per atom on average, and a compound carries its elements' errors in proportion.", "The states at the Fermi level are averaged over about 0.1 eV.", "A label such as Pd1 counts that element's sites, in the structure's order.", "The formation energy is relative to bcc Nb, fcc Pd (ferromagnetic in r²SCAN, unlike the real metal; the moments lower that metal by about 10 meV per Pd atom) and fcc Cu.", "Our list of phases has no other structure of this formula, so none was compared."], "values": {"formation_energy_eV_per_atom": -0.173, "energy_above_hull_meV_per_atom": 41, "cohesive_energy_eV_per_atom": 4.38, "band_gap_eV": 0.0, "states_at_fermi_level_per_eV_per_atom": 0.79, "unenhanced_sommerfeld_coefficient_mJ_per_K2_per_mol_of_atoms": 1.87, "density_g_per_cm3": 11.21, "volume_Å3_per_atom": 14.45, "magnetic_order": "none", "dimensions_of_bonding": 3, "is_polar": false, "nearest_neighbours_Å": {"Pd–Cu": 2.7, "Pd–Pd": 2.7, "Nb–Pd": 2.74}, "neighbours": {"Nb": "12 Pd (8 at 2.74 and 4 at 2.75 Å) [cuboctahedron]", "Pd1": "8 Pd at 2.74 Å and 4 Nb at 2.75 Å [cuboctahedron]", "Pd2": "8 Pd at 2.70 Å and 4 Cu at 2.75 Å [cuboctahedron]", "Pd3": "8 Pd (4 at 2.72 and 4 at 2.74 Å) and 4 Cu at 2.75 Å [cuboctahedron]", "Pd4": "8 Pd (4 at 2.74 and 4 at 2.75 Å), 2 Nb at 2.74 Å and 2 Cu at 2.77 Å [cuboctahedron]", "Pd5": "4 Cu at 2.70 Å and 8 Pd (2 at 2.70, 2 at 2.72 and 4 at 2.75 Å) [cuboctahedron]", "Cu1 and Cu2": "12 Pd at 2.70 to 2.77 Å [cuboctahedron]"}, "shortest_distances_of_other_pairs_Å": {"Cu–Cu": 3.75, "Nb–Nb": 3.89, "Nb–Cu": 3.91}, "lowest_mixture_of_other_formulas": [{"formula": "NbPd8", "space_group": "I4/mmm", "share_of_atoms": 0.562, "formation_energy_eV_per_atom": -0.299, "structure_is_from": "OQMD"}, {"formula": "PdCu", "space_group": "Pm-3m", "share_of_atoms": 0.375, "formation_energy_eV_per_atom": -0.124, "structure_is_from": "the Materials Project"}, {"formula": "Pd", "share_of_atoms": 0.062}], "energy_above_that_mixture_meV_per_atom": 41}, "structure": {"cell": {"a": 3.886, "c": 15.306}, "sites": [["Nb", "1a", 0, 0, 0], ["Pd", "1c", 0.5, 0.5, 0], ["Pd", "1d", 0.5, 0.5, 0.5], ["Pd", "2h", 0.5, 0.5, 0.2528], ["Pd", "4i", 0, 0.5, 0.1265], ["Pd", "4i", 0, 0.5, 0.3773], ["Cu", "1b", 0, 0, 0.5], ["Cu", "2g", 0, 0, 0.2553]], "relaxed_in": "r²SCAN", "before_relaxation": {"source": "a calculated one from the Alexandria database", "space_group": "P4/mmm", "cell": {"a": 3.926, "c": 15.545}, "sites": [["Nb", "1a", 0, 0, 0], ["Pd", "1c", 0.5, 0.5, 0], ["Pd", "1d", 0.5, 0.5, 0.5], ["Pd", "2h", 0.5, 0.5, 0.2522], ["Pd", "4i", 0, 0.5, 0.1262], ["Pd", "4i", 0, 0.5, 0.377], ["Cu", "1b", 0, 0, 0.5], ["Cu", "2g", 0, 0, 0.255]]}}, "notes_on_the_results": {"notes": ["No lower state came from starting with parallel or opposed spins. The first, coarse run had moments, which died in the relaxation."]}, "run_times": {"relaxation_and_ground_state": ["The learned potential PET-MAD, first guess at the structure, which DFT may not use (16 atoms): 12 s on 4 vCPUs (AMD EPYC).", "r²SCAN single point, 3 runs (16 atoms): from 19 s (243 k-points, light settings) to 23 s (36 k-points, spin-polarised) on 4 vCPUs (Intel Xeon), summing to 63 s.", "r²SCAN single point, 9 runs: from 10 s (16 atoms, 243 k-points, spin-polarised, light settings) to 71 s (32 atoms, 98 k-points, spin-polarised, light settings) on 16 vCPUs (Intel Xeon), summing to 3.9 min.", "r²SCAN relaxation, 2 runs (16 atoms, 196 k-points, spin-polarised, 5 steps): 30 to 36 s each on 16 vCPUs (Intel Xeon).", "r²SCAN single point with band energies (16 atoms, 196 k-points, bands at 111 k-points): 16 s on 16 vCPUs (Intel Xeon).", "Together these used 89 vCPU-minutes."]}}